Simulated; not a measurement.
{"formula": "La2Co2O7", "space_group": "I-4", "property": "electric field gradients and quadrupole couplings", "method": {"name": "r²SCAN+U (U = 2.3 eV on Co)", "program": "dft", "known_error": "In our tests on 74 crystals, none a known magnet or with a U, 83 quadrupole couplings lay typically 10% from the measured ones, but small ones can be far off, and in four salts with nearly degenerate d orbitals Fe's Mössbauer splittings were mostly 1.6 to 3 times too large."}, "notes": ["The gradients are for atoms at rest. Vzz is the tensor's principal value of largest size. A coupling is the size of eQVzz/h, for the isotope's tabulated quadrupole moment Q (Stone, IAEA, INDC(NDS)-0833, 2021). A site's number counts its element's sites in the structure's order.", "The gradients are those of the magnetic state, whose order, uneven filling of the orbitals or slight distortion can give a site a gradient or an asymmetry that the structure's symmetry forbids. Where it makes a site's atoms differ, the largest is given. An NQR line leaves out the hyperfine field of that order, which would split it.", "The remaining notes are on the crystal's structure and ground state.", "In our tests on oxides, the gap in r²SCAN with a U missed measured ones by 0.5 eV on average, and was about as often too wide as too narrow.", "r²SCAN+U can choose the wrong magnetic order, or give one to a crystal that really has none.", "With a U, an order of the d orbitals can distort a crystal far more than it really does."], "caution": "The crystal's structure or ground state is in some doubt; see the notes after the results.", "values": {"sites": {"La": {"Vzz_1e21_V_per_m2": -20.3, "asymmetry": 0.35, "isotope": "139La", "quadrupole_coupling_size_MHz": 101, "highest_NQR_line_MHz": 21.4}, "Co": {"Vzz_1e21_V_per_m2": 8.61, "asymmetry": 0.09, "Vzz_axis": "towards a neighbouring O", "isotope": "59Co", "quadrupole_coupling_size_MHz": 87.5, "highest_NQR_line_MHz": 18.7}, "O1": {"Vzz_1e21_V_per_m2": -0.154, "asymmetry": 0.0, "isotope": "17O", "quadrupole_coupling_size_MHz": 0.095, "highest_NQR_line_MHz": 0.029}, "O2": {"Vzz_1e21_V_per_m2": 0.019, "asymmetry": 0.01, "isotope": "17O", "quadrupole_coupling_size_MHz": 0.012, "highest_NQR_line_MHz": 0.003}, "O3": {"Vzz_1e21_V_per_m2": 10.9, "asymmetry": 0.62, "isotope": "17O", "quadrupole_coupling_size_MHz": 6.73, "highest_NQR_line_MHz": 1.89}, "O4": {"Vzz_1e21_V_per_m2": 11.7, "asymmetry": 0.71, "isotope": "17O", "quadrupole_coupling_size_MHz": 7.22, "highest_NQR_line_MHz": 2.0}, "O5": {"Vzz_1e21_V_per_m2": 9.09, "asymmetry": 0.21, "isotope": "17O", "quadrupole_coupling_size_MHz": 5.63, "highest_NQR_line_MHz": 1.67}, "O6": {"Vzz_1e21_V_per_m2": 7.45, "asymmetry": 0.59, "isotope": "17O", "quadrupole_coupling_size_MHz": 4.61, "highest_NQR_line_MHz": 1.31}}}, "structure": {"cell": {"a": 7.33, "c": 10.46}, "sites": [["La", "8g", 0.0158, 0.2491, 0.1258], ["Co", "8g", 0.0017, 0.2529, 0.6289], ["O", "2a", 0, 0, 0], ["O", "2c", 0, 0.5, 0.25], ["O", "4e", 0, 0, 0.2951], ["O", "4f", 0, 0.5, 0.5504], ["O", "8g", 0.1835, 0.2081, 0.5191], ["O", "8g", 0.1946, 0.7032, 0.7285]], "relaxed_in": "r²SCAN+U (U = 2.3 eV on Co)", "starting_structure": "a guess, made by putting other elements into a known structure and scaling its cell"}, "ground_state": {"method": "r²SCAN+U", "program": "dft", "energy_above_hull_meV_per_atom": 188, "magnetic_order": "antiferromagnetic"}, "notes_on_the_results": {"notes": ["Among the atoms of Co, Vzz lies along 4 different directions.", "By Löwdin's projections, Co's d orbitals hold 6.92 electrons, and dxy + dx²−y² − (dxz + dyz)/2 − dz² is +0.65, with z along the axis of Vzz. These counts move charge from anions to cations, so they compare only between sites with like neighbours, and to about 0.03 electron. A positive imbalance makes Vzz more positive, but uneven p orbitals, which aren't counted, often outweigh it.", "The remaining notes are on the crystal's structure and ground state.", "The crystal's relaxation began in space group Fd-3m with 22 atoms in the primitive cell, and didn't keep that symmetry.", "Against the structure on which the magnetic orders were first compared, the lowest one's relaxation shifts atoms by up to 0.12 Å.", "The electrons with a U may settle in several states, and this is the lowest that a search found in this cell."]}, "run_times": {"this_property": ["r²SCAN+U single point with electric field gradients (44 atoms, 72 k-points, spin-polarised): 1.7 min on 16 vCPUs (AMD EPYC).", "r²SCAN+U single point (44 atoms, 72 k-points, spin-polarised): 2.6 min on 16 vCPUs (Intel Xeon).", "Together these used 68 vCPU-minutes."]}}